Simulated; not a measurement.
{"formula": "BP", "space_group": "P6_3mc", "property": "point defect", "of": {"defect": "interstitial P"}, "method": {"name": "HSE06 supercell at one k-point, with the atoms held where r²SCAN left them after a search in PBEsol, and corrected for its size", "program": "VASP 6.6.1, with our DFT code for the band gap and the permittivities, our DFT code for the step to the valence-band top, and pydefect 0.10.1 for the correction", "known_error": "This sort of defect wasn't checked systematically, but donors' levels deeper than 0.1 eV were 0.3 eV from measured ones on average, and anion vacancies' 0.5 eV. Any check of this hybrid's levels against measurement, here or in the notes, used r²SCAN's step from the supercell's highest filled level to the valence-band top. None was repeated with the hybrid's own step, which is used here. That step is calculated in our DFT code, and is taken to be the same in VASP."}, "notes": ["Charges from +1 to −3 were calculated, in a supercell of 72 atoms whose images lie 9.6 Å apart. There, at one mean-value k-point, away from Γ, VASP relaxed 19 defect structures with PBEsol, and then, with r²SCAN, the best at each charge that the defect held. A relaxation stops, often at its first step in the second functional, once it is predicted to gain under 4 meV more in the first or 8 meV in the second, and that gain is counted. One that runs out of steps may have up to 50 meV left. The size correction (after Kumagai and Oba) uses a static permittivity of 8.6 to 9.1 by axis.", "Each charge's spin was chosen in PBEsol, at a k-point that splits degenerate levels, so a higher one may be the true one. Only the nearest neighbours are listed, so longer bonds may be left out.", "The remaining notes are on the crystal's structure and ground state.", "A real form can lie above another if it is made at high pressure or temperature. DFT can also misrank two forms, as r²SCAN puts rutile above anatase, and hcp Co above bcc.", "The gap in r²SCAN is typically 20 to 30% too narrow, by our tests."], "caution": "Some of these results are doubtful; see the notes after them.", "structure": {"cell": {"a": 3.191, "c": 5.295}, "sites": [["B", "2b", "1/3", "2/3", 0], ["P", "2b", "1/3", "2/3", 0.3742]], "relaxed_in": "r²SCAN", "starting_structure": "a calculated one from the Materials Project"}, "values": {"host_band_gap_eV": 1.71, "stable_charges": [1, 0, -1], "transition_levels": [{"charges": "+1/0", "above_valence_band_eV": 0.72, "below_conduction_band_eV": 0.99}, {"charges": "0/-1", "above_valence_band_eV": 0.74, "below_conduction_band_eV": 0.97}]}, "ground_state": {"method": "r²SCAN", "program": "our DFT code", "energy_above_hull_meV_per_atom": 14, "magnetic_order": "none"}, "notes_on_the_results": {"notes": ["VASP then ran HSE06 on four of the defect's structures and on the perfect cell, with the atoms held. Those are the states that were stable in r²SCAN or might become so, and the hybrid hasn't tested any other charge. The valence-band top is the perfect cell's highest level, moved by HSE06's own step from its k-point to the true top, and the gap of 1.7 eV is HSE06's by our DFT code. The step from the perfect cell's highest filled level to the valence-band top is 0.58 eV, by two HSE06 runs in our DFT code on r²SCAN's structures: the perfect supercell at its one k-point, and the crystal's own cell on a k-mesh. Having only one k-point shifts that level, usually downwards through the exact exchange, and counting the step from it cancels that error.", "As the Fermi level rises through the gap, the defect's charge goes from +1 to 0, then −1. (+1/0) lies 0.72 eV above the valence-band top and 0.99 eV below the conduction-band bottom. (0/−1) lies 0.74 eV above the valence-band top and 0.97 eV below the conduction-band bottom.", "Counting from the valence-band top, the study from r²SCAN's energies, in the same gap, has (+1/0) at 0.75 eV; (0/−1) at 0.85 eV.", "At a charge of −1, it has 2 B at 1.86 to 1.92 Å and 1 P at 1.97 Å, and one P atom has moved 1.1 Å away from it. At a charge of 0, with one unpaired electron and 46% of the atoms' spin on two P, it has 2 B at 1.84 to 1.99 Å and 1 P at 2.00 Å, and one P atom has moved 1.1 Å away from it. At a charge of +1, it has 3 B at 1.85 to 2.09 Å and 1 P at 2.03 Å, and one P atom has moved 1.2 Å away from it.", "The charge 0 is stable by only 0.01 eV, which is within this method's error, so it may not be stable at all.", "The remaining notes are on the crystal's structure and ground state.", "The crystal lies 14 meV per atom above another structure of this formula, a measured one (COD 9008835) in space group F-43m."]}, "run_times": {"this_property": ["Our DFT code, r²SCAN single point (4 atoms, 245 k-points): 3 s on 4 vCPUs (Intel Xeon 6975P-C).", "Our DFT code, HSE06 single point with band energies (4 atoms, 405 k-points, bands at 1 k-point): 20 s on 16 vCPUs (Intel Xeon).", "Our DFT code, r²SCAN single point with band energies (4 atoms, 486 k-points, bands at 4 k-points): 3 s on 4 vCPUs (Intel Xeon 6975P-C).", "Our DFT code, r²SCAN DFPT Γ-point phonons, permittivity and Born charges with their ground state (4 atoms, 405 k-points, further k-points of its own for the field's response): 23 s on 4 vCPUs (Intel Xeon).", "pydefect, finite-size charge corrections, 29 runs: 1 to 3 s each on 4 vCPUs, summing to 62 s.", "Our DFT code, HSE06 single point of the perfect supercell for the step to the valence-band top (72 atoms, 1 k-point): 15 s on 16 vCPUs (Intel Xeon).", "Our DFT code, HSE06 single point with band edges for the step to the valence-band top (4 atoms, 405 k-points): 10 s on 16 vCPUs (Intel Xeon).", "Its runs, timed or not, include those on the perfect crystal, and the semilocal search for the defect's structures."]}}